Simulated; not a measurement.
{"formula": "TiO2", "space_group": "Pbca", "property": "Seebeck coefficient against doping and temperature", "of": {"carriers": "holes"}, "method": {"name": "Boltzmann equation at a constant relaxation time, on HSE06's bands with spin–orbit coupling, as our own script fitted them to its levels and r²SCAN's", "program": "The DFT code and BoltzTraP2 26.3.1", "known_error": "In our only tests with gaps over 1 eV in r²SCAN, on three oxides and TiCoSb, whose gaps reach 2.2 eV, it fell short of all 14 measured coefficients, typically by a third. Our checks add no k-points between the lines that a note describes, so a value can occasionally be off by several times what they show, above all where many bands cross near an edge, as in a supercell."}, "notes": ["Each mass is that of one parabolic band with as many holes and the same conductivity or Seebeck coefficient.", "The values without an axis are for grains of all orientations side by side.", "While one sign of carrier conducts, the coefficient depends on how the relaxation time changes with energy, and not on its length. The second set of values has scattering in proportion to the density of states, which in doped crystals missed measurements by more, nearly always falling short, and sometimes had the wrong sign.", "Doping only moves the Fermi level in the static crystal's bands, which is crude at 10²¹ per cm³. Phonon drag and polarons are left out, and whether the crystal can be so doped or so heated isn't calculated.", "The remaining notes are on the crystal's structure and ground state.", "The gap in r²SCAN is typically 20 to 30% too narrow, by our tests."], "caution": "Some of these results are doubtful; see the notes after them.", "structure": {"cell": {"a": 5.135, "b": 9.189, "c": 5.454}, "sites": [["Ti", "8c", 0.1382, 0.129, 0.0944], ["O", "8c", 0.0353, 0.7302, 0.11], ["O", "8c", 0.1829, 0.5103, 0.3511]], "relaxed_in": "r²SCAN", "starting_structure": "a measured one from the Crystallography Open Database"}, "values": {"net_doping_per_cm3": [1e+18, 1e+19, 1e+20, 1e+21], "seebeck_coefficient_microvolt_per_K": {"300 K": [561, 365, 190, 122], "600 K": [734, 536, 346, 190], "900 K": [811, 613, 417, 232]}, "seebeck_coefficient_with_scattering_by_density_of_states_microvolt_per_K": {"300 K": [491, 294, 108, -9], "600 K": [603, 405, 212, 63], "900 K": [686, 488, 293, 124]}, "seebeck_coefficient_by_axis_microvolt_per_K": {"a": {"300 K": [548, 352, 174, 102], "600 K": [700, 502, 311, 158], "900 K": [775, 577, 381, 199]}, "b": {"300 K": [556, 360, 182, null], "600 K": [721, 523, null, null], "900 K": [null, null, null, null]}, "c": {"300 K": [575, 380, 208, 138], "600 K": [759, 562, 370, 207], "900 K": [827, 629, 432, 243]}}, "conductivity_over_relaxation_time_1e18_per_ohm_m_s": {"300 K": [0.017, 0.17, 1.6, 11], "600 K": [0.012, 0.12, 1.2, 10], "900 K": [0.0098, 0.098, 0.97, 9.1]}, "conductivity_over_relaxation_time_by_axis_1e18_per_ohm_m_s": {"a": {"300 K": [0.014, 0.14, 1.2, 6.9], "600 K": [0.0081, 0.081, 0.77, 5.8], "900 K": [0.0055, 0.055, 0.54, 4.6]}, "b": {"300 K": [0.018, 0.17, 1.6, null], "600 K": [0.011, 0.11, null, null], "900 K": [null, null, null, null]}, "c": {"300 K": [0.02, 0.2, 1.9, 16], "600 K": [0.017, 0.17, 1.7, 16], "900 K": [0.015, 0.15, 1.5, 15]}}, "fermi_level_below_the_valence_band_top_eV": {"300 K": [-0.1, -0.04, 0.03, 0.14], "600 K": [-0.29, -0.17, -0.04, 0.1], "900 K": [-0.51, -0.33, -0.15, 0.05]}, "conductivity_mass_in_electron_masses": {"300 K": [1.6, 1.7, 1.8, 2.6], "600 K": [2.3, 2.3, 2.4, 2.8], "900 K": [2.9, 2.9, 2.9, 3.1]}, "seebeck_mass_in_electron_masses": {"300 K": [1.7, 1.7, 1.9, 4.6], "600 K": [3.2, 3.2, 3.4, 4.4], "900 K": [3.9, 3.9, 4.0, 4.2]}, "highest_power_factor_over_relaxation_time_1e10_W_per_m_K2_s": {"300 K": 16, "600 K": 37, "900 K": 49}, "doping_at_that_power_factor_per_cm3": {"300 K": 1e+21, "600 K": 1e+21, "900 K": 1e+21}, "seebeck_coefficient_at_that_power_factor_microvolt_per_K": {"300 K": 122, "600 K": 190, "900 K": 232}, "gap_of_these_bands_eV": 3.87}, "ground_state": {"method": "r²SCAN", "program": "dft", "energy_above_hull_meV_per_atom": 0, "magnetic_order": "none"}, "notes_on_the_results": {"notes": ["The bands are r²SCAN's, corrected by a fit to HSE06's own levels at 38 k-points. Near the edges the fit misses a point that is left out of it by about 4 meV, on average.", "The bands have a gap of 3.87 eV, against a gap of 2.74 eV in r²SCAN with spin–orbit coupling.", "Within 0.3 eV of their top, the valence bands have maxima at Γ (one valley), at a point near k = (0.35, 0, 0) (2 valleys, 0.12 eV lower) and at a point near k = (0.19, 0.19, 0) (2 valleys, 0.15 eV lower). Here k is in the reciprocal axes of the conventional cell. Valleys with a barrier of under 15 meV between them count as one. Where two bands cross, the interpolation can make the crossing look like a valley.", "The sums count the calculated bands' states within 1.2 eV of the band edges, with BoltzTraP2's limit on the Fermi function's argument (fd._FD_XMAX) set to 60. For the second set, our script finds the mean squared velocity at each energy in bins of 0.005 meV, on up to eight randomly shifted k-meshes.", "BoltzTraP2 interpolated the bands from 324 k-points that symmetry leaves distinct, and misses further points near the edges by about 1 meV. The crystal's lattice planes lie up to 9.2 Å apart, so each k-point near a band edge was put on a line of 12 across the zone, at right angles to those planes. As a check, the sums were repeated with lines of half as many, and with a Fourier series that is smoother from one line to the next, each time with other random shifts. That changes the given tables of Seebeck coefficients and conductivities by 5% or less, with a coefficient's size taken as at least 86 μV/K and at most 500. Any that it changes by over 5%, or doesn't give, is null, as is an axis's coefficient wherever its conductivity is. So is any mass or power factor that rests on one, or itself changes by over 10%, or whose best doping isn't settled.", "The highest power factor is sought among the dopings of 10¹⁷ to 10²¹ per cm³ that give the coefficient the carriers' own sign, and leave the Fermi level within 0.5 eV of the gap. At 300, 600 and 900 K it is still rising at one of those limits."]}, "run_times": {"this_property": ["r²SCAN+SOC single point with band energies, 8 runs (24 atoms, 36 k-points): from 13 s (bands at 8 k-points) to 3.2 min (bands at 67 k-points) on 16 vCPUs, summing to 7.3 min.", "Gaussian-process model of a hybrid's correction to the bands, 3 runs: 2 to 3 s each on 4 vCPUs (AMD EPYC), summing to 7 s.", "HSE06+SOC single point with band energies, 4 runs (24 atoms, 18 k-points, light settings): from 88 s (bands at 6 k-points) to 1.8 min (bands at 9 k-points) on 32 vCPUs (AMD EPYC), summing to 6.4 min.", "BoltzTraP2, band interpolation and Boltzmann transport, 3 runs (24 atoms, 27 bands): from 35 s (206 irreducible k-points) to 46 s (324 irreducible k-points) on 4 vCPUs (AMD EPYC), summing to 1.9 min.", "BoltzTraP2, band interpolation and search for valleys (24 atoms, 27 bands, 130 irreducible k-points): 4 s on 4 vCPUs (AMD EPYC).", "Together these used 5.5 vCPU-hours."]}}